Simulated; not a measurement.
{"formula": "TlMg2InCl6", "space_group": "C2/c", "property": "orbital make-up of the electronic states", "method": {"name": "r²SCAN+rVV10, with Löwdin's projections of the states", "program": "our DFT code", "known_error": "In our tests on 61 crystals, our DFT code and VASP agreed within 0.05 eV on a centre and 1 point on a share nine times in ten, but another choice of orbitals often changes a share by 10 to 60% of itself, and typically moves a centre by 0.1 eV, or by 0.3 for an early metal's d and 0.7 for a metal's p."}, "notes": ["Our DFT code projects the states on free atoms' orbitals, made orthogonal by Löwdin's method, and our own script averages over energy, so counts and shares are approximate.", "A shell's centre is the mean energy of the middle 80% of its filled states, over all its element's atoms, and its marks are the means around their 10% and 90% points. Its count includes its share of the bonds, so a formally empty shell has one too.", "Energies are from the valence-band top, and states are counted down to −17 eV. A shell may have gaps between its marks, so its centre is a mean and needn't be a level. Weight in a distant band can pull a mark far out, and the centre too.", "The shares of the highest filled and the lowest empty state are means over any states that are degenerate with them. Those within 0.3 eV can differ, since a flatter band nearby can outweigh that state.", "The rest of the states lies in shells that aren't named, such as most elements' outer s, or in no orbital, as between the atoms. Most metals' empty p shells aren't projected on, so their neighbours' counts and shares take in part of that weight.", "These states are calculated without spin–orbit coupling, which would split In 5p and Tl 6p.", "The remaining notes are on the crystal's structure and ground state.", "Without spin–orbit coupling, the gap in r²SCAN+rVV10 of a halide of Tl or Pb is typically about 10% too narrow."], "caution": "The crystal's structure or ground state is in some doubt; see the notes after the results.", "values": {"filled_shells": {"Tl 6s": {"electrons_per_atom": 2.0, "centre_eV": -3.68, "lower_mark_eV": -5.2, "upper_mark_eV": -1.3}, "Tl 6p": {"electrons_per_atom": 0.8, "centre_eV": null, "lower_mark_eV": null, "upper_mark_eV": -2.3}, "In 5s": {"electrons_per_atom": 1.9, "centre_eV": -1.86, "lower_mark_eV": -4.8, "upper_mark_eV": -0.1}, "In 5p": {"electrons_per_atom": 0.8, "centre_eV": null, "lower_mark_eV": null, "upper_mark_eV": -1.7}, "Cl 3p": {"electrons_per_atom": 5.7, "centre_eV": -2.93, "lower_mark_eV": -4.5, "upper_mark_eV": -1.8}}, "shares_within_0.3_eV_of_the_valence_band_top_percent": {"In 5s": 54, "Cl 3p": 41, "In 5p": 2, "the rest": 3}, "shares_within_0.3_eV_of_the_conduction_band_bottom_percent": {"In 5p": 72, "Cl 3p": 10, "Tl 6p": 2, "In 5s": 1, "the rest": 14}, "shares_of_the_highest_filled_state_percent": {"In 5s": 64, "Cl 3p": 34, "In 5p": 1, "the rest": 1}, "shares_of_the_lowest_empty_state_percent": {"In 5p": 74, "Cl 3p": 9, "Tl 6p": 1, "the rest": 16}}, "structure": {"cell": {"a": 14.623, "b": 11.239, "c": 7.271, "beta": 104.4}, "sites": [["Tl", "4e", 0, 0.1817, 0.25], ["Mg", "8f", 0.2018, 0.1101, 0.7558], ["In", "4e", 0, 0.5509, 0.25], ["Cl", "8f", 0.1394, 0.3603, 0.1187], ["Cl", "8f", 0.1318, 0.285, 0.6207], ["Cl", "8f", 0.1402, 0.0334, 0.0095]], "relaxed_in": "r²SCAN+rVV10", "starting_structure": "a calculated one from the Alexandria database"}, "ground_state": {"method": "r²SCAN+rVV10", "program": "our DFT code", "energy_above_hull_meV_per_atom": 110, "magnetic_order": "none"}, "notes_on_the_results": {"notes": ["Part of Tl 6p lies far down, among the s bands, which pull its lower mark down to −15.3 eV, and can pull its centre too, which comes out at −5.70 eV, so neither is given as a value.", "Part of In 5p lies far down, among the s bands, which pull its lower mark down to −14.9 eV, and can pull its centre too, which comes out at −5.38 eV, so neither is given as a value.", "The remaining notes are on the crystal's structure and ground state.", "The crystal's relaxation moved far from the starting structure."]}, "run_times": {"this_property": ["Our DFT code, r²SCAN+rVV10 single point with density of states (20 atoms, 36 k-points, 392-point k-mesh for the density of states): 74 s on 16 vCPUs (Intel Xeon)."]}}